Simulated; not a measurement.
{"formula": "PtSi", "space_group": "R-3m", "property": "relaxed structure and formation energy", "method": {"name": "r²SCAN", "program": "our DFT code", "known_error": "On alloys and other crystals with few anions or none in our tests, it missed measured formation enthalpies by 0.05 eV per atom and volumes by 1.5% on average. Its competing phases and elements may have used one too. Put on one zero, their energies agreed within 0.13 meV per atom in nine of ten, but about one magnetic run in fifty ended in another state."}, "notes": ["The values with spin–orbit coupling rest on a further run, with no atom moved. All the others leave it out. In our tests on six compounds, our DFT code and VASP differed by 0.01 eV per atom on average in the coupling's effect on the formation energy.", "The hull is built from a list of measured and predicted phases of these elements, in the same method. Most of those were relaxed by a learned potential and then loosely by DFT, which in a few left the potential's cell as it was.", "In our tests the cohesive energies of 22 transition metals missed by 0.4 eV per atom on average, and a compound carries its elements' errors in proportion.", "The states at the Fermi level are averaged over about 0.1 eV.", "The formation energy is relative to fcc Pt and diamond Si."], "values": {"formation_energy_eV_per_atom": -0.629, "energy_above_hull_meV_per_atom": 61, "cohesive_energy_eV_per_atom": 5.8, "band_gap_eV": 0.0, "states_at_fermi_level_per_eV_per_atom": 0.28, "unenhanced_sommerfeld_coefficient_mJ_per_K2_per_mol_of_atoms": 0.66, "density_g_per_cm3": 11.46, "volume_Å3_per_atom": 16.16, "magnetic_order": "none", "formation_energy_with_spin_orbit_eV_per_atom": -0.615, "band_gap_with_spin_orbit_eV": 0.0, "states_at_fermi_level_with_spin_orbit_per_eV_per_atom": 0.28, "dimensions_of_bonding": 3, "is_polar": false, "nearest_neighbours_Å": {"Pt–Si": 2.38}, "neighbours": {"Pt": "4 Si (3 at 2.38 and 1 at 2.41 Å) and 3 Pt at 2.84 Å", "Si": "4 Pt (3 at 2.38 and 1 at 2.41 Å) and 3 Si at 2.76 Å"}, "lowest_mixture_of_other_formulas": [{"formula": "Pt6Si5", "space_group": "P2_1/m", "share_of_atoms": 0.688, "formation_energy_eV_per_atom": -0.713, "structure_is_from": "the Materials Project"}, {"formula": "Pt2Si3", "space_group": "Pnma", "share_of_atoms": 0.312, "formation_energy_eV_per_atom": -0.538, "structure_is_by_analogy": true}], "energy_above_that_mixture_meV_per_atom": 29}, "measured": ["Measured on PtSi (phase not stated): band gap 0 eV (metallic, no gap).", "Measured on PtSi (B31, Pnma): band gap 0 eV (a metal, no gap).", "Measured on PtSi (Pnma): density 12.4 g/cm³ (300 K).", "Measured on PtSi (orthorhombic, Pnma): density 12.4 g/cm³ (298 K).", "Measured on SiPt (Pnma): formation enthalpy -120 kJ/mol (298.15 K).", "Measured on SiPt (Pnma): volume 14.79 Å³/atom (diffraction).", "Measured on SiPt (Pnma): volume 14.95 Å³/atom (diffraction)."], "structure": {"cell": {"a": 3.879, "c": 14.887}, "sites": [["Pt", "6c", 0, 0, 0.2255], ["Si", "6c", 0, 0, 0.3875]], "relaxed_in": "r²SCAN", "before_relaxation": {"source": "a calculated one from the Alexandria database", "space_group": "C2/m", "cell": {"a": 6.586, "b": 4.023, "c": 5.391, "beta": 112.7}, "sites": [["Pt", "4i", 0.2298, 0, 0.1764], ["Si", "4i", 0.3774, 0, 0.6662]]}}, "notes_on_the_results": {"notes": ["DFT reaches this structure both by itself and after a learned potential has taken the relaxation's first steps. No distortion of lower symmetry was looked for, except any that an order of spins or orbitals brings, so the crystal may be unstable against one.", "The crystal's relaxation began in space group C2/m with 4 atoms in the primitive cell, and ended within 0.03 Å of the higher symmetry of space group R-3m.", "The crystal lies 61 meV per atom above another structure of this formula, a measured one (COD 2106969) in space group Pnma. That structure has a formation energy of −0.690 eV per atom and 15.1 Å³ per atom, and is listed with 8 atoms in its primitive cell. On its own mesh of k-points, that structure's gap is zero in r²SCAN.", "No lower state came from starting with parallel spins."]}, "run_times": {"relaxation_and_ground_state": ["The learned potential PET-MAD, first guess at the structure, which DFT may not use (4 atoms): 11 s on 4 vCPUs (AMD EPYC).", "Our DFT code, r²SCAN single point, 5 runs (4 atoms): from 4 s (486 k-points, light settings) to 9 s (144 k-points, spin-polarised) on 4 vCPUs, summing to 30 s.", "Our DFT code, r²SCAN relaxation, 3 runs (4 atoms): from 8 s (240 k-points, 5 steps) to 21 s (576 k-points, 11 steps) on 4 vCPUs (AMD EPYC), summing to 42 s.", "Our DFT code, r²SCAN relaxation (4 atoms, 3,468 k-points, 7 steps): 22 s on 16 vCPUs (AMD EPYC).", "Our DFT code, r²SCAN single point with band energies (4 atoms, 700 k-points, bands at 880 k-points): 6 s on 16 vCPUs (AMD EPYC).", "Our DFT code, r²SCAN single point with density of states (4 atoms, 2,250 k-points): 8 s on 16 vCPUs (AMD EPYC).", "Our DFT code, r²SCAN+SOC single point with density of states (4 atoms, 2,250 k-points): 22 s on 16 vCPUs (AMD EPYC).", "Together these used 21 vCPU-minutes."]}}